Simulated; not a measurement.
{"formula": "HfO2", "space_group": "Pca2_1", "property": "a dopant's or impurity's charge states, levels and formation energy", "of": {"defect": "interstitial Ni"}, "series": ["Guests between the atoms in HfO2 (Pca2_1)", "Ni between the atoms in different crystals"], "results": {"r²SCAN": {"method": {"name": "r²SCAN supercell at one k-point, searched from several starting structures in PBEsol, corrected for its size, and set against HSE06's band edges, with the energies of the states that are stable or nearly so from a larger supercell of 192 atoms", "program": "VASP 6.6.1 for the supercells and the alignment of the band edges, and our DFT code for the host's permittivities, gap in HSE06 and competing phases, with our own scripts for the search, the relaxations and the size correction", "known_error": "As it's run here, against 10 measured levels of interstitials (all in Si or Ge), this method was 0.08 eV off on average, or 7% of the gap (18% at worst), where guessing mid-gap is 27% off. Any that it didn't find in the gap (2) count as at its edge. That passed our mark. The tests of the method as it's run here weren't blind: the calculation, and our rules for which values count, were refined after results on those cases had been seen, though nothing was fitted to them. Formation energies were checked only for 8 interstitial 3d metals in Si, and were 0.43 eV (16%) from measured ones on average, and mostly too low.", "formation_energies": "They are VASP's, all raised by 0.02 eV, which is our DFT code's difference from it on single points at a charge of +1, each with its own elements. That is because VASP's PAW files here are lighter."}, "values": {"host_band_gap_in_HSE06_eV": 6.08, "stable_charges": [4, 3, 2, 1, 0, -2], "further_charges_may_be_stable": true, "transition_levels": [{"charges": "+4/+3", "above_valence_band_eV": 0.68, "below_conduction_band_eV": 5.41}, {"charges": "+3/+2", "above_valence_band_eV": 1.08, "below_conduction_band_eV": 5.0}, {"charges": "+2/+1", "above_valence_band_eV": 2.61, "below_conduction_band_eV": 3.47}, {"charges": "+1/0", "above_valence_band_eV": 3.93, "below_conduction_band_eV": 2.15}, {"charges": "0/-2", "above_valence_band_eV": 4.87, "below_conduction_band_eV": 1.22}], "formation_energy_with_fermi_level_at_valence_band_top_eV": {"+4": -4.19, "+3": -3.52, "+2": -2.44, "+1": 0.17, "0": 4.11, "-1": 9.29, "-2": 13.84}, "formation_energy_with_fermi_level_in_mid_gap_eV": 3.21, "growth_for_these_energies": {"favours_the_defect": "most", "chemical_potentials_from_elements_at_0_K_eV": {"Ni": 0.0}, "in_equilibrium_with": ["elemental Ni"]}, "unpaired_electrons": {"+4": 0, "+3": 1, "+2": 2, "+1": 1, "0": 0, "-2": 0}, "capture_of_a_carrier": {"charge_before": 2, "captures": "electron", "zero_phonon_line_eV": 3.47, "relaxation_energy_eV": 1.65, "mean_phonon_energy_meV": 45, "huang_rhys_factor": 36.5, "classical_barrier_to_nonradiative_capture_eV": 0.5, "emission_peak_if_radiative_eV": 1.82, "emission_width_at_300_K_eV": 0.77}}, "bader_charges": {"method": "Bader's partition of r²SCAN's density in our DFT code, on VASP's structures and spins, in units of e. They are usually much smaller than formal charges.", "by_the_cell's_charge": {"+4": {"guest": 1.45, "nearest_neighbours": [{"element": "O", "count": 6, "mean_charge": -1.19, "in_the_perfect_crystal": -1.37}]}, "+3": {"guest": 1.31, "nearest_neighbours": [{"element": "O", "count": 6, "mean_charge": -1.27, "in_the_perfect_crystal": -1.37}]}, "+2": {"guest": 1.14, "nearest_neighbours": [{"element": "O", "count": 6, "mean_charge": -1.33, "in_the_perfect_crystal": -1.37}]}, "+1": {"guest": 0.69, "nearest_neighbours": [{"element": "O", "count": 5, "mean_charge": -1.34, "in_the_perfect_crystal": -1.37}]}, "0": {"guest": 0.27, "nearest_neighbours": [{"element": "O", "count": 4, "mean_charge": -1.35, "in_the_perfect_crystal": -1.37}]}, "−2": {"guest": -0.37, "nearest_neighbours": [{"element": "Hf", "count": 1, "mean_charge": 2.49, "in_the_perfect_crystal": 2.74}, {"element": "O", "count": 3, "mean_charge": -1.35, "in_the_perfect_crystal": -1.37}]}}}, "second_code": {"method": "Our DFT code repeated the stable states in r²SCAN as single points on VASP's structures and spins, with its own PAW files and its own energies of the elements. It then searched each for a lower electronic state, with the spin free and the atoms held. The structures, the band edges, any change in a larger supercell and any hydrogen-like estimate are taken from the first calculation, so those aren't checked.", "levels_above_valence_band": {"(+4/+3)": {"VASP_eV": 0.68, "dft_eV": 0.71, "difference_as_percent_of_the_gap": 0.5}, "(+3/+2)": {"VASP_eV": 1.08, "dft_eV": 1.09, "difference_as_percent_of_the_gap": 0.3}, "(+2/+1)": {"VASP_eV": 2.61, "dft_eV": 2.56, "difference_as_percent_of_the_gap": -0.8}, "(+1/0)": {"VASP_eV": 3.93, "dft_eV": 3.97, "difference_as_percent_of_the_gap": 0.6}, "(0/−2)": {"VASP_eV": 4.87, "dft_eV": 4.88, "difference_as_percent_of_the_gap": 0.3}}, "formation_energy_from_the_elements_in_mid_gap": {"VASP_eV": 3.2, "dft_eV": 3.21, "difference_as_percent": 0.6}, "search_by_charge": {"+4": "It found no state more than 0.05 eV lower.", "+3": "It found no state more than 0.05 eV lower.", "+2": "It found no state more than 0.05 eV lower.", "+1": "It found no state more than 0.05 eV lower.", "0": "It found no state more than 0.05 eV lower.", "−2": "It found no state more than 0.05 eV lower."}}, "g0w0": {"method": "Our DFT code ran G₀W₀ from r²SCAN, without spin–orbit coupling, on the host's own cell, with a k-mesh of 3×3×3, and on the defect's closed shells, with the supercell's 96 sites and one k-point. A closed shell's quasiparticle gives the level with the atoms held, and our own code corrects that for the cell's size, taking its charge as a point. VASP's energy of the relaxation that follows is added where an electron leaves, and subtracted where one arrives. A level that takes several electrons at once is the mean of its steps. These levels weren't converged in the cell's size or checked against measurements, and a d or f level can depend strongly on the functional from which G₀W₀ starts.", "host's_gap_eV": 6.45, "levels": {"(+4/+3)": {"r²SCAN's_level_as_percent_of_HSE06's_gap": 11, "G₀W₀'s_level_above_its_valence_band_eV": 0.73, "as_percent_of_its_gap": 11, "steps": [{"from_charge": 4, "to_charge": 3, "G₀W₀'s_level_with_the_atoms_held_eV": 2.05, "r²SCAN's_relaxation_energy_eV": 1.03, "change_in_a_larger_supercell_eV": -0.29}]}, "(+1/0)": {"r²SCAN's_level_as_percent_of_HSE06's_gap": 65, "G₀W₀'s_level_above_its_valence_band_eV": 4.21, "as_percent_of_its_gap": 65, "steps": [{"from_charge": 0, "to_charge": 1, "G₀W₀'s_level_with_the_atoms_held_eV": 2.86, "r²SCAN's_relaxation_energy_eV": 1.38, "change_in_a_larger_supercell_eV": -0.02}]}, "(0/−2)": {"r²SCAN's_level_as_percent_of_HSE06's_gap": 80, "G₀W₀'s_level_above_its_valence_band_eV": 5.21, "as_percent_of_its_gap": 81, "steps": [{"from_charge": 0, "to_charge": -1, "G₀W₀'s_level_with_the_atoms_held_eV": 6.33, "r²SCAN's_relaxation_energy_eV": 0.71, "change_in_a_larger_supercell_eV": 0.01}, {"from_charge": -2, "to_charge": -1, "G₀W₀'s_level_with_the_atoms_held_eV": 3.77, "r²SCAN's_relaxation_energy_eV": 1.02, "change_in_a_larger_supercell_eV": -0.01}]}}}}, "HSE06": {"method": {"name": "HSE06 supercell at one k-point, with the atoms relaxed from where r²SCAN left them after a search in PBEsol, and also from where the other hybrid did, and corrected for its size, with r²SCAN's changes of energy in a larger supercell of 192 atoms", "program": "Our DFT code, after the semilocal runs in VASP 6.6.1, with our own scripts for the search, the relaxations and the size correction", "known_error": "As it's run here, against 9 measured levels of interstitials (all in Si or Ge), this method was 0.13 eV off on average, or 12% of the gap (28% at worst), where guessing mid-gap is 26% off. Any that it didn't find in the gap (2) count as at its edge. That missed our pass mark, since it lacked over a fifth of the levels. It gave no value for 1 more. The tests of the method as it's run here weren't blind: the calculation, and our rules for which values count, were refined after results on those cases had been seen, though nothing was fitted to them."}, "values": {"host_band_gap_eV": 6.09, "stable_charges": [4, 3, 2, 1, 0, -2], "transition_levels": [{"charges": "+4/+3", "above_valence_band_eV": 0.29, "below_conduction_band_eV": 5.8}, {"charges": "+3/+2", "above_valence_band_eV": 0.72, "below_conduction_band_eV": 5.37}, {"charges": "+2/+1", "above_valence_band_eV": 2.73, "below_conduction_band_eV": 3.36}, {"charges": "+1/0", "above_valence_band_eV": 4.41, "below_conduction_band_eV": 1.68}, {"charges": "0/-2", "above_valence_band_eV": 5.06, "below_conduction_band_eV": 1.03}], "capture_of_a_carrier": {"charge_before": 2, "captures": "electron", "zero_phonon_line_eV": 3.36, "relaxation_energy_eV": 1.76, "mean_phonon_energy_meV": 50, "huang_rhys_factor": 35.2, "classical_barrier_to_nonradiative_capture_eV": 0.37, "emission_peak_if_radiative_eV": 1.61, "emission_width_at_300_K_eV": 0.81}}}, "DD-RSH-CAM": {"method": {"name": "DD-RSH-CAM supercell at one k-point, with the atoms relaxed from where r²SCAN left them after a search in PBEsol, and corrected for its size, with r²SCAN's changes of energy in a larger supercell of 192 atoms", "program": "Our DFT code, after the semilocal runs in VASP 6.6.1, with our own scripts for the search, the relaxations and the size correction", "known_error": "As it's run here, against 9 measured levels of interstitials (all in Si or Ge), this method was 0.23 eV off on average, or 20% of the gap (54% at worst), and mostly too high, where guessing mid-gap is 26% off. Any that it didn't find in the gap (2) count as at its edge. That missed our pass mark, since it lacked over a fifth of the levels. It gave no value for 1 more. The tests of the method as it's run here weren't blind: the calculation, and our rules for which values count, were refined after results on those cases had been seen, though nothing was fitted to them."}, "values": {"stable_charges": null, "transition_levels": null}}}, "agreement": "The functionals r²SCAN and HSE06 agree that this defect can turn positive (a donor level) or negative (an acceptor level), and that it is stable at a charge of +4, +3, +2, +1, 0 and −2. A level counts here however deep it is, and needn't dope the crystal. Further charges may be stable in r²SCAN. The defect has no settled list of charges in DD-RSH-CAM. Of the levels that can be compared, (+1/0) differs most: r²SCAN and HSE06 put it 65% and 72% of the way up their gaps, and differ by 7% of the gap. Levels that aren't settled in DD-RSH-CAM are left out of this comparison, and may differ more. These results aren't independent: the hybrids start from r²SCAN's structures and spins, or from each other's, and try no other charge, and r²SCAN takes HSE06's band edges.", "formation_energy_from_the_elements_in_mid_gap": {"about": "The guest comes from its element at 0 K, and any atom that it replaces returns to its own, so no compound limits their chemical potentials. The Fermi level is in the middle of HSE06's gap, and each method has its own lowest charge there. The elements have r²SCAN's structures and magnetic orders in each method, but for weak moments and moves worth under 0.05 eV, and any change that r²SCAN found in a larger supercell is added in each. Unless it's noted otherwise, the r²SCAN and rev-vdW-DF2 values are VASP's, shifted by our DFT code's difference from it on single points in r²SCAN. The HSE06 value comes from the same code and supercells as its levels, with no dispersion forces. The rev-vdW-DF2 value comes from single points in VASP on r²SCAN's structures and spins, at each charge within 0.5 eV of the lowest in r²SCAN. HSE06's and rev-vdW-DF2's formation energies haven't been checked against measurements. HSE06's value rests on elemental Ni, and a hybrid is poorly suited to a magnetic metal.", "r²SCAN": {"program": "VASP, shifted towards our DFT code", "charge": 1, "energy_eV": 3.21}, "HSE06": {"program": "our DFT code", "charge": 1, "energy_eV": 2.65, "by_charge_with_fermi_level_at_valence_band_top_eV": {"+4": -4.13, "+3": -3.84, "+2": -3.12, "+1": -0.39, "0": 4.02, "−2": 14.14}}, "rev-vdW-DF2": {"program": "VASP, shifted towards our DFT code", "charge": 1, "energy_eV": 3.46}, "agreement": {"on_the_sign": "they agree", "spread_eV": 0.81, "spread_as_percent_of_the_mean_size": 26}}, "explaining_quantities": {"about": "These are for the first supercell, and the charges that came out stable, except those whose energy is only an estimate. Each functional relaxes from the last one's structure, and stops once it's predicted to gain under 8 meV more (16 in r²SCAN, after its first step), so distances may be a few hundredths of an Å off its own minimum, or still the last one's. One k-point can split bonds that should be equal, by as much as 6% for a soft centre in a narrow gap, and so a splitting of that size doesn't show a real distortion. A guest's move off its site may be false too. Orbitals are Kohn–Sham ones at the supercell's one k-point, which misses the band edges, and count from that functional's own valence-band top with no correction for the cell's charge, so they aren't transition levels. The nearest atoms needn't all be bonded.", "host_band_edges_on_r²SCAN's_structure_with_the_mean_potentials_aligned": {"r²SCAN": {"valence_band_top_eV": 0.0, "conduction_band_bottom_eV": 4.9}, "HSE06": {"valence_band_top_eV": -0.73, "conduction_band_bottom_eV": 5.36}}, "host_static_permittivity_in_r²SCAN_principal_values": [19.2, 22.0, 23.7], "r²SCAN": {"moments_and_shares": "within VASP's atomic spheres", "by_charge": {"+4": {"nearest_atoms_Å": {"O": [1.83, 1.85, 1.87, 1.88, 1.89, 1.91]}, "largest_move_of_a_host_atom_Å": 0.84, "the_cell's_moment_μB": 0, "highest_filled_orbital": {"eV": -0.06, "percent_on_the_guest": 1}, "lowest_empty_orbital": {"eV": 1.24, "percent_on_the_guest": 53}}, "+3": {"nearest_atoms_Å": {"O": [1.82, 1.87, 1.92, 1.98, 2.01, 2.06]}, "largest_move_of_a_host_atom_Å": 0.71, "the_cell's_moment_μB": 1, "moment_on_the_guest_μB": 0.79, "highest_filled_orbital": {"eV": 0.25, "percent_on_the_guest": 42}, "lowest_empty_orbital": {"eV": 1.22, "percent_on_the_guest": 51}}, "+2": {"nearest_atoms_Å": {"O": [1.91, 1.97, 2.01, 2.03, 2.07, 2.12]}, "largest_move_of_a_host_atom_Å": 0.51, "the_cell's_moment_μB": 2, "moment_on_the_guest_μB": 1.5, "highest_filled_orbital": {"eV": 0.55, "percent_on_the_guest": 43}, "lowest_empty_orbital": {"eV": 2.96, "percent_on_the_guest": 78}}, "+1": {"nearest_atoms_Å": {"O": [1.9, 1.92, 2.01, 2.02, 2.17]}, "largest_move_of_a_host_atom_Å": 0.21, "the_cell's_moment_μB": 1, "moment_on_the_guest_μB": 0.86, "highest_filled_orbital": {"eV": 1.8, "percent_on_the_guest": 75}, "lowest_empty_orbital": {"eV": 3.86, "percent_on_the_guest": 73}}, "0": {"nearest_atoms_Å": {"O": [1.83, 1.92, 2.09, 2.2]}, "largest_move_of_a_host_atom_Å": 0.26, "the_cell's_moment_μB": 0, "highest_filled_orbital": {"eV": 2.48, "percent_on_the_guest": 74}, "lowest_empty_orbital": {"eV": 4.83, "percent_on_the_guest": 11}}, "-2": {"nearest_atoms_Å": {"O": [2.0, 2.01, 2.02], "Hf": [2.35]}, "largest_move_of_a_host_atom_Å": 0.8, "the_cell's_moment_μB": 0, "highest_filled_orbital": {"eV": 3.05, "percent_on_the_guest": 37}, "lowest_empty_orbital": {"eV": 4.95, "percent_on_the_guest": 6}}}}, "HSE06": {"moments_and_shares": "Hirshfeld's and Voronoi's, in our DFT code", "by_charge": {"+4": {"nearest_atoms_Å": {"O": [1.8, 1.82, 1.85, 1.86, 1.86, 1.88]}, "largest_move_of_a_host_atom_Å": 0.87, "the_cell's_moment_μB": 0, "highest_filled_orbital": {"eV": -0.06, "percent_on_the_guest": 0}, "lowest_empty_orbital": {"eV": 2.7, "percent_on_the_guest": 48}}, "+3": {"nearest_atoms_Å": {"O": [1.79, 1.85, 1.9, 1.98, 1.98, 2.05]}, "largest_move_of_a_host_atom_Å": 0.73, "the_cell's_moment_μB": 1, "moment_on_the_guest_μB": 0.83, "highest_filled_orbital": {"eV": -0.04, "percent_on_the_guest": 13}, "lowest_empty_orbital": {"eV": 2.66, "percent_on_the_guest": 49}}, "+2": {"nearest_atoms_Å": {"O": [1.9, 1.96, 2.0, 2.03, 2.06, 2.11]}, "largest_move_of_a_host_atom_Å": 0.52, "the_cell's_moment_μB": 2, "moment_on_the_guest_μB": 1.59, "highest_filled_orbital": {"eV": 0.23, "percent_on_the_guest": 24}, "lowest_empty_orbital": {"eV": 5.01, "percent_on_the_guest": 72}}, "+1": {"nearest_atoms_Å": {"O": [1.9, 1.92, 2.02, 2.03, 2.18]}, "largest_move_of_a_host_atom_Å": 0.21, "the_cell's_moment_μB": 1, "moment_on_the_guest_μB": 0.89, "highest_filled_orbital": {"eV": 1.58, "percent_on_the_guest": 67}, "lowest_empty_orbital": {"eV": 5.81, "percent_on_the_guest": 23}}, "0": {"nearest_atoms_Å": {"O": [1.82, 1.91, 2.11, 2.23]}, "largest_move_of_a_host_atom_Å": 0.25, "the_cell's_moment_μB": 0, "highest_filled_orbital": {"eV": 2.64, "percent_on_the_guest": 61}, "lowest_empty_orbital": {"eV": 6.0, "percent_on_the_guest": 6}}, "-2": {"nearest_atoms_Å": {"O": [1.99, 2.01, 2.03], "Hf": [2.35]}, "largest_move_of_a_host_atom_Å": 0.81, "the_cell's_moment_μB": 0, "highest_filled_orbital": {"eV": 3.59, "percent_on_the_guest": 30}, "lowest_empty_orbital": {"eV": 6.14, "percent_on_the_guest": 5}}}}}, "structure": {"host": {"relaxed_in": "r²SCAN", "relaxed_by": "our DFT code", "cell": {"a": 5.246, "b": 5.03, "c": 5.059}, "sites": [["Hf", "4a", 0.0325, 0.2329, 0], ["O", "4a", 0.1329, 0.4299, 0.3604], ["O", "4a", 0.2322, 0.9611, 0.75]], "starting_structure": "a calculated one from the Materials Project"}, "defect_in_r²SCAN": {"supercell_vectors_Å": [[10.492, 0.0, 0.0], [5.246, -10.06, 0.0], [5.246, 0.0, -10.118]], "the_16_nearest_atoms_from_the_guest_by_charge_Å": {"+4": [["O", -1.31, 0.86, -0.95], ["O", 0.36, -1.13, -1.41], ["O", -1.28, -1.07, 0.84], ["O", -0.02, 1.3, 1.36], ["O", 1.13, -1.22, 0.9], ["O", 1.2, 1.27, -0.77], ["Hf", 2.61, -0.2, -0.14], ["Hf", -0.56, 2.69, -0.23], ["Hf", -0.51, -2.74, -0.23], ["Hf", -0.89, -0.01, 2.69], ["Hf", -0.94, -0.25, -2.85], ["O", -2.15, -1.56, -1.46], ["Hf", -3.14, -0.21, -0.15], ["O", -2.59, 0.82, 1.69], ["O", 2.77, 0.86, 1.63], ["O", 0.02, 1.43, -3.46]], "+3": [["O", -1.27, 0.88, -0.96], ["O", 1.13, -1.18, 0.9], ["O", -1.31, -1.12, 0.84], ["O", 0.49, -1.2, -1.51], ["O", 1.26, 1.34, -0.81], ["O", 0.06, 1.44, 1.47], ["Hf", 2.59, -0.18, -0.2], ["Hf", -0.84, -0.01, 2.6], ["Hf", -0.46, 2.69, -0.23], ["Hf", -0.42, -2.7, -0.26], ["O", -2.07, -1.53, -1.49], ["Hf", -0.83, -0.24, -2.86], ["Hf", -3.08, -0.19, -0.18], ["O", -2.54, 0.85, 1.66], ["O", 2.82, 0.87, 1.59], ["O", 0.1, 1.46, -3.47]], "+2": [["O", -1.33, 0.88, -1.05], ["O", 1.12, -1.32, 0.94], ["O", 0.54, -1.22, -1.49], ["O", 0.08, 1.38, 1.48], ["O", 1.3, 1.36, -0.86], ["O", -1.43, -1.28, 0.9], ["Hf", 2.52, -0.25, -0.21], ["Hf", -0.45, 2.62, -0.26], ["Hf", -0.82, -0.13, 2.54], ["Hf", -0.39, -2.71, -0.22], ["Hf", -0.81, -0.26, -2.84], ["O", -2.04, -1.57, -1.51], ["Hf", -3.05, -0.23, -0.2], ["O", -2.52, 0.8, 1.63], ["O", 2.82, 0.79, 1.58], ["O", 0.12, 1.42, -3.49]], "+1": [["O", 1.35, 0.82, -1.05], ["O", -0.89, -1.35, 1.04], ["O", -0.08, 1.31, 1.52], ["O", -0.58, -1.27, -1.47], ["O", -1.37, 1.4, -0.92], ["Hf", -2.42, -0.31, -0.21], ["Hf", 0.83, -0.36, 2.41], ["Hf", 0.44, 2.54, -0.26], ["Hf", 0.44, -2.72, -0.19], ["O", 1.83, -1.76, 1.1], ["Hf", 0.79, -0.33, -2.83], ["O", 2.0, -1.64, -1.48], ["O", 2.52, 0.66, 1.6], ["Hf", 3.06, -0.32, -0.2], ["O", -2.78, 0.68, 1.59], ["O", -0.13, 1.35, -3.48]], "0": [["O", 1.26, 0.91, -0.98], ["O", -0.96, -1.21, 1.13], ["O", -0.8, -1.28, -1.44], ["O", -1.48, 1.44, -0.77], ["O", -0.23, 1.57, 1.88], ["Hf", -2.5, -0.24, -0.09], ["Hf", 0.67, -0.23, 2.44], ["Hf", 0.29, 2.54, -0.04], ["Hf", 0.3, -2.62, -0.09], ["O", 1.74, -1.73, 1.22], ["Hf", 0.63, -0.27, -2.7], ["O", 1.85, -1.59, -1.39], ["Hf", 2.87, -0.26, -0.07], ["O", 2.4, 0.75, 1.73], ["O", -2.9, 0.75, 1.72], ["O", -0.28, 1.42, -3.36]], "-2": [["O", -0.84, -1.45, -1.09], ["O", -1.52, 1.23, -0.46], ["O", 1.45, 0.94, -1.04], ["Hf", 0.25, 2.31, 0.34], ["Hf", -2.45, -0.48, 0.31], ["O", -1.16, -1.64, 1.55], ["Hf", 0.63, -0.44, -2.44], ["Hf", 2.63, -0.41, 0.3], ["Hf", 0.51, -0.43, 2.63], ["O", -0.3, 1.43, 2.28], ["Hf", 0.21, -2.73, 0.27], ["O", 1.78, -1.8, -1.09], ["O", 1.68, -2.0, 1.57], ["O", 2.33, 0.53, 2.15], ["O", -0.37, 1.21, -3.06], ["O", -2.92, 0.53, 2.09]]}}}, "notes": {"on all the methods": ["Charges from +4 to −2 were calculated, in a supercell of 96 atoms whose images lie 10.5 Å apart. There, at one mean-value k-point, away from Γ, VASP relaxed 137 defect structures with PBEsol, and then, with r²SCAN, the best at each charge that the defect held. A relaxation stops, often at its first step in the second functional, once it is predicted to gain under 4 meV more in the first or 8 meV in the second (16 after its first step), and that gain is counted. One that runs out of steps may have up to 50 meV left. The size correction (after Kumagai and Oba) uses a static permittivity of 19 to 24 by axis. Of the structures in PBEsol, 76 began from random places, at charges of +4, +3, +2, +1, 0, −1 and −2. Where PBEsol left other forms near the best there, the lowest few were relaxed in r²SCAN too. Last, twelve in PBEsol began from the best structure of a nearby charge. That stage found no clearly lower state that is counted. Since the first supercell's size can decide between close structures, two more of them, at charges of +3 and +2, were relaxed in r²SCAN in a larger one too. No clearly lower state came of that.", "Only its likeliest places and some random ones were calculated, so a lower one may have been missed.", "A guest that takes a host atom's site, and leaves that atom between the others, can count as this defect too, but the search often misses such forms. The values aren't compared with those of the two as separate defects, which may cost less.", "Every value leaves out spin–orbit coupling, which in r²SCAN narrows the host's gap by 0.05 eV (1%).", "The host was relaxed with its symmetry kept. On a coarser k-mesh that both codes took, VASP's gap with the supercell's PAW files differs from our DFT code's in HSE06 by −0.092 eV (−1.5%), and in DD-RSH-CAM by −0.169 eV (−2.4%). The conduction-band bottom is set by our DFT code's gap, so depths below it from VASP's cells would change by as much against VASP's own.", "DD-RSH-CAM's share of exact exchange comes from the electronic permittivity in r²SCAN, and wasn't made self-consistent. Fitted to the screening in the random-phase approximation on r²SCAN's bands, its inverse range is 1.53 Å⁻¹.", "The search can still miss a lower structure. In 91 settled defects of a random sample, twelve further random starting structures at each charge that they held lowered the least energy at some Fermi level by over 0.1 eV in 11, in r²SCAN's first supercell. The median of those falls was 0.4 eV (17% of the gap), and the largest 1.9 eV. Counting unstable charges too, 27 of 424 states fell by over 0.1 eV. This record's values include no such further random structures.", "To scale any error here, 0.1 eV is 1.6% of this crystal's gap in HSE06. The tests and other runs of ours that the methods' notes cite mostly used earlier builds of the programs."], "on r²SCAN": ["Aligned by the mean electrostatic potential, HSE06's valence-band top lies 0.73 eV below r²SCAN's, and its conduction-band bottom 0.46 eV above r²SCAN's, whose gap is 4.90 eV with the supercell's settings. Unless it is said below, a deep level stays put while those edges move, so its depth changes by that edge's shift.", "With r²SCAN, VASP also relaxed the states that are stable or nearly so in a larger supercell, of 192 atoms whose images lie 14.3 Å apart, and corrected them likewise. That changed their energies by +0.55 eV at +4, +0.26 eV at +3, +0.12 eV at +2, +0.01 eV at +1, −0.02 eV at 0, −0.01 eV at −1 and −0.01 eV at −2. The results include those changes, while the structures and the relaxation that follows a capture are the first cell's. Any other charge takes the change of the nearest one that was repeated. Counting from the valence-band top, the first cell alone gave (+4/+3) at 0.97 eV; (+3/+2) at 1.22 eV; (+2/+1) at 2.72 eV; (+1/0) at 3.96 eV; (0/−2) at 4.86 eV. A still larger cell might move (+4/+3), (+3/+2) and (+2/+1) by up to as much again, either way.", "The level (0/−2) takes more than one electron at once (negative U), and there the charge −1 lies 0.32 eV higher.", "At a charge of +2, with two unpaired electrons and 74% of the atoms' spin on one Ni, it has 6 O at 1.91 to 2.12 Å. At a charge of +1, with one unpaired electron and 75% of the atoms' spin on one Ni, it has 5 O at 1.90 to 2.17 Å. At a charge of +3, with one unpaired electron and 70% of the atoms' spin on one Ni, it has 6 O at 1.82 to 2.06 Å, and one O atom has moved 0.7 Å towards it. At a charge of +4, it has 6 O at 1.83 to 1.91 Å, and one O atom has moved 0.8 Å towards it. At a charge of 0, it has 4 O at 1.83 to 2.20 Å.", "At a charge of +2 the defect can capture an electron from the conduction-band bottom, which frees 3.47 eV. The atoms then move, by 5.5 amu^½ Å in mass-weighted distance, and give 1.65 eV to phonons, so the emission peaks at 1.82 eV. Of that relaxation, 0.29 eV is the correction for the cell's size, mostly for the ions' polarisation beyond it. The motion and its forces are only those within the cell. By the forces that set off that motion, the phonons' mean energy is 45 meV, and so the Huang–Rhys factor is 36. That makes the band 0.64 eV wide at half its height in the cold, and 0.77 eV at 300 K. The two states' parabolas cross 0.50 eV up, which is the classical barrier to capture without light. Any error in HSE06's gap passes into these energies. Stiff modes rule the phonons' mean energy, so the Huang–Rhys factor is a lower bound. This isn't the light of a transition within Ni's own d or f shells, which wasn't calculated. The electron is taken from its band's edge, though by this method it first traps itself in this crystal, by 0.36 eV, which would lower the zero-phonon line by as much. In our tests of an earlier version of this method in GaN, emission peaks were 0.15 to 0.9 eV too low, or 4 to 26% of its gap.", "Where Ni has a partly filled d or f shell, its levels are less sure, since r²SCAN misplaces such a shell.", "With the Fermi level less than 1.22 eV above the valence-band top its energy is below zero, so it would form until it had pushed the Fermi level back.", "The size correction reaches 1.6 eV in the first supercell, so the energy at a charge of +4 is less sure. The level (+4/+3) lies inside r²SCAN's own valence band, and would leave the gap if it moved with that edge to HSE06's. By this method, the last hole at a charge of +4 is bound hardly more deeply, if at all, than one that traps itself in the perfect crystal, which gains 0.57 eV with its self-interaction avoided. So it may belong or pass to the host, and that charge may not be stable. Its structure at a charge of −2 isn't described here, and may differ by bonds that are broken or made. HSE06 often makes so wide a gap too narrow, by a few tenths of an eV or, in the widest, by over 2 eV, so levels may lie further from one edge or both than is given, and one just inside the true gap may be missed. The edges' error also passes into the formation energies of charged states, and of those with a shallow or localised carrier.", "The chemical potentials rest on energies at 0 K in r²SCAN, by our DFT code, of the elements, the host and any competing phases, each relaxed within its symmetry and searched for lower magnetic states in small cells. Those phases were picked from lists of known and predicted crystals by earlier calculations and learned potentials' estimates, so one may have been missed. Unmeasured cells that seem to be only the host with a little of the guest weren't counted.", "No charge more positive than +4 was calculated, though it may reach one, so a level may be missing, and the formation energy too high.", "Only the nearest neighbours are listed, so longer bonds may be left out."], "on HSE06": ["Our DFT code then relaxed the perfect cell and nine of the defect's structures in HSE06, on the same lattice. The perfect cell's atoms moved by up to 0.01 Å, which gained 0.01 eV, and the defect's structures were given the same moves beforehand. The valence-band top and the gap of 6.09 eV are HSE06's by our DFT code for the crystal's own cell, whose atoms were relaxed likewise, but on a k-mesh and with its symmetry kept. That widened the gap by 0.01 eV.", "At each structure's end our DFT code searched for a lower electronic state, with the net spin free. The atoms were held in that search, so it can miss a state that is lower only once they have moved. For the states that count it found none more than 0.03 eV lower.", "At a charge of 0 the defect was also relaxed from the structure and spin that it has in DD-RSH-CAM, which gave no clearly lower state that it holds tightly.", "With r²SCAN, VASP also relaxed the states that are stable or nearly so in a larger supercell, of 192 atoms whose images lie 14.3 Å apart, and corrected them likewise. That changed their energies by +0.55 eV at +4, +0.26 eV at +3, +0.12 eV at +2, +0.01 eV at +1, −0.02 eV at 0, −0.01 eV at −1 and −0.01 eV at −2. HSE06 wasn't run in that cell, and its energies at those charges are given the same changes. A still larger cell might move a level by up to as much again, either way. Any other charge takes the change of the nearest one that was repeated.", "As the Fermi level rises through the gap, the defect's charge goes from +4 to +3, then +2, then +1, then 0, then −2. (+4/+3) lies 0.29 eV above the valence-band top and 5.80 eV below the conduction-band bottom. (+3/+2) lies 0.72 eV above the valence-band top and 5.37 eV below the conduction-band bottom. (+2/+1) lies 2.73 eV above the valence-band top and 3.36 eV below the conduction-band bottom. (+1/0) lies 4.41 eV above the valence-band top and 1.68 eV below the conduction-band bottom. (0/−2) lies 5.06 eV above the valence-band top and 1.03 eV below the conduction-band bottom. It takes more than one electron at once (negative U), and there the charge −1 lies 0.23 eV higher.", "Counting from the valence-band top, the study from r²SCAN's energies, in HSE06's gap of 6.08 eV on r²SCAN's structure, has (+4/+3) at 0.68 eV; (+3/+2) at 1.08 eV; (+2/+1) at 2.61 eV; (+1/0) at 3.93 eV; (0/−2) at 4.87 eV.", "At a charge of +2, with two unpaired electrons and 79% of the atoms' spin on one Ni, it has 6 O at 1.90 to 2.11 Å. At a charge of +3, with one unpaired electron and 73% of the atoms' spin on one Ni, it has 6 O at 1.79 to 2.05 Å, and one O atom has moved 0.7 Å towards it. At a charge of +1, with one unpaired electron and 81% of the atoms' spin on one Ni, it has 5 O at 1.90 to 2.18 Å. At a charge of +4, it has 6 O at 1.80 to 1.88 Å, and one O atom has moved 0.9 Å towards it. At a charge of 0, it has 3 O at 1.82 to 2.11 Å.", "The defect's own relaxation in HSE06 gained 0.06 eV at +4, 0.03 eV at +3, 0.01 eV at +2, 0.02 eV at +1, 0.02 eV at 0, 0.09 eV at −1 and 0.02 eV at −2.", "At a charge of +2 the defect can capture an electron from the conduction-band bottom, which frees 3.36 eV. The atoms then move, by 5.4 amu^½ Å in mass-weighted distance, and give 1.76 eV to phonons, so the emission peaks at 1.61 eV. Of that relaxation, 0.30 eV is the correction for the cell's size, mostly for the ions' polarisation beyond it. The motion and its forces are only those within the cell. By the forces that set off that motion, the phonons' mean energy is 50 meV, and so the Huang–Rhys factor is 35. That makes the band 0.70 eV wide at half its height in the cold, and 0.81 eV at 300 K. The two states' parabolas cross 0.37 eV up, which is the classical barrier to capture without light. Any error in HSE06's gap passes into these energies. Stiff modes rule the phonons' mean energy, so the Huang–Rhys factor is a lower bound. This isn't the light of a transition within Ni's own d or f shells, which wasn't calculated. This hybrid's light, as it's calculated here, wasn't checked against measurement.", "Where Ni has a partly filled d or f shell, its levels are less sure, since its starting structures and spins come from semilocal functionals, and a hybrid too can misplace such a shell. That near the valence-band top, and at so high a charge, (+4/+3) may not lie in the gap at all, given the error of the correction for the cell's size.", "In the study in r²SCAN, the last hole at a charge of +4 is bound hardly more deeply, if at all, than one that traps itself in the perfect crystal, which gains 0.57 eV with its self-interaction avoided. So it may belong or pass to the host, and that charge may not be stable. HSE06 often makes so wide a gap too narrow, by a few tenths of an eV or, in the widest, by over 2 eV, so levels may lie further from one edge or both than is given, and one just inside the true gap may be missed.", "Only the nearest neighbours are listed, so longer bonds may be left out."], "on DD-RSH-CAM": ["Our DFT code then relaxed the perfect cell and eight of the defect's structures in DD-RSH-CAM, on the same lattice. The perfect cell's atoms moved by up to 0.01 Å, which gained 0.03 eV, and the defect's structures were given the same moves beforehand. The valence-band top and the gap of 7.12 eV are DD-RSH-CAM's by our DFT code for the crystal's own cell, whose atoms were relaxed likewise, but on a k-mesh and with its symmetry kept. That widened the gap by 0.03 eV. DD-RSH-CAM's share of exact exchange falls from 100% at short range to 21% at long range, which is the inverse of the crystal's electronic permittivity, and is half way between at 0.3 Å. Where a band edge is made of d levels whose shell isn't full, DD-RSH-CAM's gap can be far too wide: by 1 to 3 eV in the monoxides from MnO to NiO (Liu et al., 2020, J. Phys.: Condens. Matter 32, 015502). In our tests it is 0.7 eV too wide in TiO₂, whose shell is empty, and in LiCoO₂, whose cobalt has no moment, it is 6.5 eV where HSE06 gives 4.2.", "At each structure's end our DFT code searched for a lower electronic state, with the net spin free. The atoms were held in that search, so it can miss a state that is lower only once they have moved. At a charge of 0 the state that counts is that search's, with opposed moments and no net spin, and lies 0.49 eV below the state with no net spin from which the search began, which is part of its gain on relaxing.", "With r²SCAN, VASP also relaxed the states that are stable or nearly so in a larger supercell, of 192 atoms whose images lie 14.3 Å apart, and corrected them likewise. That changed their energies by +0.55 eV at +4, +0.26 eV at +3, +0.12 eV at +2, +0.01 eV at +1, −0.02 eV at 0, −0.01 eV at −1 and −0.01 eV at −2. DD-RSH-CAM wasn't run in that cell, and its energies at those charges are given the same changes. A still larger cell might move a level by up to as much again, either way. Any other charge takes the change of the nearest one that was repeated.", "Its levels in DD-RSH-CAM aren't settled, since not every run finished soundly.", "Counting from the valence-band top, the study from r²SCAN's energies, in HSE06's gap of 6.1 eV, has (+4/+3) at 0.68 eV; (+3/+2) at 1.08 eV; (+2/+1) at 2.61 eV; (+1/0) at 3.93 eV; (0/−2) at 4.87 eV. That puts (+4/+3) 5.41 eV, (+3/+2) 5.00 eV, (+2/+1) 3.47 eV, (+1/0) 2.15 eV and (0/−2) 1.22 eV below HSE06's conduction-band bottom.", "These further numbers aren't settled. By DD-RSH-CAM's own states, at +4, +3, +2, +1, 0 and −2, (+4/+3) lies 0.14 eV above the valence-band top, (+3/+2) lies 0.65 eV above the valence-band top, (+2/+1) lies 2.61 eV below the conduction-band bottom, (+1/0) lies 1.37 eV below the conduction-band bottom and (0/−2) lies 1.02 eV below the conduction-band bottom."]}, "run_times": ["HSE06 single point, with a search for lower states, in our DFT code (96 atoms): 19 s on one H200.", "HSE06 relaxation, with a search for lower states, in our DFT code (96 atoms): 15 s on one H200.", "HSE06 band edges of the host in our DFT code (12 atoms): 23 s on 16 vCPUs (AMD EPYC).", "HSE06 relaxation of the host's own cell in our DFT code (12 atoms): 108 s on 8 vCPUs (Intel Xeon).", "HSE06 band edges of the host in our DFT code (12 atoms): 85 s on 8 vCPUs (Intel Xeon).", "HSE06 relaxation, with a search for lower states, in our DFT code, 10 runs (97 atoms): 2,333 to 9,764 s each on 8 vCPUs (AMD EPYC, Intel Xeon).", "DD-RSH-CAM single point, with a search for lower states, in our DFT code (96 atoms): 38 s on one H200.", "DD-RSH-CAM relaxation, with a search for lower states, in our DFT code (96 atoms): 28 s on one H200.", "DD-RSH-CAM band edges of the host in our DFT code (12 atoms): 36 s on 16 vCPUs (AMD EPYC).", "DD-RSH-CAM relaxation of the host's own cell in our DFT code (12 atoms): 129 s on 8 vCPUs (AMD EPYC).", "DD-RSH-CAM band edges of the host in our DFT code (12 atoms): 186 s on 8 vCPUs (Intel Xeon).", "DD-RSH-CAM relaxation, with a search for lower states, in our DFT code, 7 runs (97 atoms): 4,498 to 30,778 s each on 8 vCPUs (AMD EPYC, Intel Xeon).", "DD-RSH-CAM relaxation, with a search for lower states, in our DFT code, which ended unfinished: 21,603 s on 8 vCPUs (Intel Xeon).", "HSE06 single point, with a search for lower states, in our DFT code (97 atoms): 3,641 s on 8 vCPUs (Intel Xeon).", "HSE06 single point of a reference in our DFT code (1 atoms): 104 s on 8 vCPUs (AMD EPYC).", "r²SCAN single point, with a search for lower states, in our DFT code, 7 runs (96 to 97 atoms): 86 to 221 s each on 8 vCPUs (AMD EPYC).", "r²SCAN single point of a reference in our DFT code (1 atoms): 5 s on 8 vCPUs (AMD EPYC).", "G₀W₀ of the host in our DFT code (12 atoms): 14 s on 16 vCPUs (AMD EPYC).", "G₀W₀ of a doped supercell in our DFT code, 3 runs (97 atoms): 158 to 331 s each on 16 vCPUs (Intel Xeon)."]}